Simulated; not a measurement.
{"formula": "Pd3PtCu4", "space_group": "P4/mmm", "property": "relaxed structure and formation energy", "method": {"name": "r²SCAN", "program": "dft", "known_error": "On alloys and other crystals with few anions or none in our tests, it missed measured formation enthalpies by 0.05 eV per atom and volumes by 1.5% on average. Its competing phases and elements may have used any of our builds. Put on one zero, their energies agreed within 0.13 meV per atom in nine of ten, but about one magnetic run in fifty ended in another state."}, "notes": ["A learned potential took the relaxation's first steps, and DFT finished it. No distortion of lower symmetry was looked for, except any that an order of spins or orbitals brings, so the crystal may be unstable against one.", "The values with spin–orbit coupling rest on a further run, with no atom moved. All the others leave it out.", "The hull is built from a list of measured and predicted phases of these elements, in the same method. Most of those were relaxed by a learned potential and then loosely by DFT, which in a few left the potential's cell as it was.", "In our tests the cohesive energies of 22 transition metals missed by 0.4 eV per atom on average, and a compound carries its elements' errors in proportion.", "The states at the Fermi level are averaged over about 0.1 eV.", "A label such as Pd1 counts that element's sites, in the structure's order.", "The formation energy is relative to fcc Pd (ferromagnetic in r²SCAN, unlike the real metal; the moments lower that metal by about 10 meV per Pd atom), fcc Pt and fcc Cu.", "Our list of phases has no other structure of this formula, so none was compared."], "values": {"formation_energy_eV_per_atom": -0.122, "energy_above_hull_meV_per_atom": 16, "cohesive_energy_eV_per_atom": 4.32, "band_gap_eV": 0.0, "states_at_fermi_level_per_eV_per_atom": 0.55, "unenhanced_sommerfeld_coefficient_mJ_per_K2_per_mol_of_atoms": 1.3, "density_g_per_cm3": 11.98, "volume_Å3_per_atom": 13.31, "magnetic_order": "none", "formation_energy_with_spin_orbit_eV_per_atom": -0.118, "band_gap_with_spin_orbit_eV": 0.0, "states_at_fermi_level_with_spin_orbit_per_eV_per_atom": 0.58, "dimensions_of_bonding": 3, "is_polar": false, "nearest_neighbours_Å": {"Pd–Cu": 2.6, "Pt–Cu": 2.62}, "neighbours": {"Pd1": "8 Cu at 2.61 Å and 4 Pd at 2.79 Å [cuboctahedron]", "Pd2": "8 Cu (4 at 2.60 and 4 at 2.62 Å) and 4 Pd at 2.79 Å [cuboctahedron]", "Pt": "8 Cu at 2.62 Å and 4 Pt at 2.79 Å [cuboctahedron]", "Cu1": "8 Pd (4 at 2.60 and 4 at 2.61 Å) and 4 Cu at 2.79 Å [cuboctahedron]", "Cu2": "4 Pd at 2.62 Å, 4 Pt at 2.62 Å and 4 Cu at 2.79 Å [cuboctahedron]"}, "shortest_distances_of_other_pairs_Å": {"Pd–Pt": 3.44}, "lowest_mixture_of_other_formulas": [{"formula": "PdCu", "space_group": "Pm-3m", "share_of_atoms": 0.75, "formation_energy_eV_per_atom": -0.124, "structure_is_from": "the Materials Project"}, {"formula": "PtCu", "space_group": "R-3m", "share_of_atoms": 0.25, "formation_energy_eV_per_atom": -0.184, "structure_is_from": "the Materials Project"}], "energy_above_that_mixture_meV_per_atom": 16}, "structure": {"cell": {"a": 2.789, "c": 13.69}, "sites": [["Pd", "1a", 0, 0, 0], ["Pd", "2g", 0, 0, 0.2485], ["Pt", "1b", 0, 0, 0.5], ["Cu", "2h", 0.5, 0.5, 0.1243], ["Cu", "2h", 0.5, 0.5, 0.374]], "relaxed_in": "r²SCAN", "before_relaxation": {"source": "a calculated one from the Alexandria database", "space_group": "P4/mmm", "cell": {"a": 2.787, "c": 14.225}, "sites": [["Pd", "1a", 0, 0, 0], ["Pd", "2g", 0, 0, 0.2489], ["Pt", "1b", 0, 0, 0.5], ["Cu", "2h", 0.5, 0.5, 0.1244], ["Cu", "2h", 0.5, 0.5, 0.3744]]}}, "notes_on_the_results": {"notes": ["The relaxed crystal is itself among the listed phases, one from Alexandria.", "No lower state came from starting with parallel or opposed spins."]}, "run_times": {"relaxation_and_ground_state": ["The learned potential PET-MAD, first guess at the structure, which DFT may not use (8 atoms): 11 s on 4 vCPUs (AMD EPYC).", "r²SCAN single point, 11 runs: from 9 s (8 atoms, 324 k-points, light settings) to 31 s (16 atoms, 162 k-points, spin-polarised, light settings) on 4 vCPUs (AMD EPYC), summing to 3.0 min.", "r²SCAN single point (16 atoms, 200 k-points, spin-polarised, light settings): 16 s on 16 vCPUs (AMD EPYC).", "r²SCAN relaxation (8 atoms, 507 k-points, 6 steps): 25 s on 4 vCPUs (AMD EPYC).", "r²SCAN single point with band energies (8 atoms, 392 k-points, bands at 213 k-points): 25 s on 4 vCPUs (AMD EPYC).", "r²SCAN single point with density of states (8 atoms, 363 k-points, 2,904-point k-mesh for the density of states): 11 s on 16 vCPUs (AMD EPYC).", "r²SCAN+SOC single point with density of states (8 atoms, 363 k-points, 2,904-point k-mesh for the density of states): 33 s on 16 vCPUs (AMD EPYC).", "Together these used 32 vCPU-minutes."]}}